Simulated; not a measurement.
{"formula": "BaMg2P2", "space_group": "P-3m1", "property": "vacancy", "of": {"defect": "Ba vacancy", "charge": 0}, "method": {"name": "r²SCAN+rVV10 supercell, relaxed in a fixed cell", "program": "dft", "known_error": "In 25 pure metals the vacancy's energy was 0.3 eV from the measured one on average and up to 1.1 eV off, and five vacancies other than O's in compounds with a gap were 0.2 to 1.1 eV too low; no alloy or metallic compound was checked, and of magnetic compounds only two oxides, whose O vacancies were 0.3 and 0.9 eV too high."}, "notes": ["It is in a supercell of 60 atoms that repeats every 11.5 Å.", "In the compound the chemical potential of Ba is at most its element's, and wherever it is lower, the vacancy costs less by as much.", "This functional tends to spread holes that may really be localised, with a distortion and a deep level, and no starting structure was made to localise a single one.", "Only the neutral defect was calculated, though in a crystal with a gap a charged one may cost less.", "The remaining notes are on the crystal's structure and ground state.", "The gap in r²SCAN+rVV10 is typically 20 to 30% too narrow, by our tests."], "caution": "Some of these results are doubtful; see the notes after them.", "values": {"formation_energy_with_its_atom_put_in_its_element_eV": 5.63, "the_same_with_no_atom_moved_eV": 6.06, "element_as": "bcc Ba (space group Im-3m)", "change_of_net_moment_muB": 0.0}, "structure": {"cell": {"a": 4.354, "c": 7.581}, "sites": [["Ba", "1a", 0, 0, 0], ["Mg", "2d", "1/3", "2/3", 0.3772], ["P", "2d", "1/3", "2/3", 0.7231]], "relaxed_in": "r²SCAN+rVV10", "starting_structure": "a calculated one from the Materials Project"}, "ground_state": {"method": "r²SCAN+rVV10", "program": "dft", "energy_above_hull_meV_per_atom": 0, "magnetic_order": "none"}, "notes_on_the_results": {"notes": ["Relaxing moves the nearest atoms: 6 P by 0.09 Å outwards; 6 Mg by 0.08 Å inwards.", "The crystal's gap in r²SCAN+rVV10 is 1.45 eV, and the vacancy leaves 2.0 holes in the valence band or near it. Electrons or holes crowd the band of so small a cell, and an estimate of that, 0.26 eV, has been taken off the energy. Even so, the vacancy's energy can lie 0.5 eV from a lone one's.", "A learned potential (PET-OMat) gave DFT its first guess, and found no other low minimum by pushing the atoms around this vacancy. A further starting structure for DFT had a new bond between two of the vacancy's anions. That gave no clearly lower form. Also relaxed: the same site from a starting structure with bonded anions, 1.04 eV higher (its largest move is P's 1.03 Å and its shortest new contact is P–P at 2.41 Å)."]}, "run_times": {"this_property": ["The learned potential PET-OMat, relaxations of a supercell with a vacancy (59 atoms, 1 defect position): 33 s on 16 vCPUs (AMD EPYC).", "r²SCAN+rVV10 relaxation in a fixed cell, 3 runs (4 k-points): from 13 s (59 atoms, 4 steps) to 27 s (59 atoms, 9 steps) on 16 vCPUs (AMD EPYC), summing to 55 s.", "r²SCAN+rVV10 single point, 6 runs (59 atoms): from 11 s (4 k-points) to 27 s (4 k-points, spin-polarised) on 16 vCPUs (AMD EPYC), summing to 1.9 min.", "r²SCAN+rVV10 single point, 2 runs (5 atoms): 5 s (48 k-points) and 7 s (324 k-points) on 4 vCPUs (AMD EPYC).", "Together these used 55 vCPU-minutes.", "Its runs, timed or not, include those on the perfect crystal, but not any shared ones behind its element's energy."]}}